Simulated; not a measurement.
{"formula": "Y2Ti2Ge2N", "space_group": "I4/mmm", "property": "surface energy and work function", "of": {"face": "(0 0 1)", "termination": "Y, with Ge at 0.61 Å beneath it as cut"}, "method": {"name": "r²SCAN on a slab", "program": "dft", "known_error": "In our r²SCAN tests on four faces of Fe and Ni, work functions were 0.25 to 1.0 eV too low, and Fe's mean surface energy matched measurement; other magnets' are untested."}, "notes": ["The slab was started in the crystal's magnetic order, and no other was tried at the face.", "The surface stress is rough: in our test on one face of a metal, it went from 0.8 to 1.9 N/m with the mesh and the thickness.", "The moments are sizes, for each element's outermost atoms, however deep those lie. Each is within a sphere whose radius is about 0.4 of its atom's shortest bond, so a change in that bond at the face changes the value by that alone.", "The cut breaks 11.8 Y–Ge (3.08 Å) bonds per nm², for the two new faces together.", "The slab is bare and stoichiometric. A learned potential (PET-OMat) chose its cut and starting positions, from which r²SCAN relaxed it. A reconstruction may have been missed, and no other thickness was tried.", "The remaining notes are on the crystal's structure and ground state.", "r²SCAN can give a metal moments that are too large, or that the real one lacks, and can choose the wrong order."], "caution": "Some of these results are doubtful; see the notes after them.", "values": {"surface_energy_J_per_m2": 0.86, "work_function_eV": 2.69, "tensile_surface_stress_averaged_over_directions_N_per_m": 1.7, "outer_atoms_move_out_from_slab_middle_A": {"Y": -0.1}, "moment_within_spheres_of_topmost_atoms_μB": {"Ti": 0.21}, "their_moment_within_spheres_in_the_crystal_μB": {"Ti": 0.58}}, "structure": {"cell": {"a": 4.123, "c": 15.04}, "sites": [["Y", "4e", 0, 0, 0.1679], ["Ti", "4c", 0, 0.5, 0], ["Ge", "4e", 0, 0, 0.3726], ["N", "2a", 0, 0, 0]], "relaxed_in": "r²SCAN", "starting_structure": "a calculated one from the Alexandria database", "slab": {"atoms": 14, "thickness_A": 15.0, "surface_cell": {"a": 4.12, "b": 4.12, "gamma": 90.0}}}, "ground_state": {"method": "r²SCAN", "program": "dft", "energy_above_hull_meV_per_atom": 4, "magnetic_order": "ferromagnetic", "kind_of_order_is_decided_in_this_method": false}, "notes_on_the_results": {"notes": ["Those differ slightly, which adds to the error of any difference between the runs, and can by itself fail a check.", "The remaining notes are on the crystal's structure and ground state.", "The magnetic order is undecided, since the lowest states are too close to rank with confidence."]}, "run_times": {"this_property": ["The learned potential PET-OMat, first guess at the structure, which DFT may not use (7 atoms): 7 s on 4 vCPUs (AMD EPYC).", "The learned potential PET-OMat, screening and relaxations of candidate slabs, 3 runs (at most 96 atoms): from 25 s (1 face) to 2.6 min (12 faces) on 16 vCPUs, summing to 3.6 min.", "r²SCAN relaxation in a fixed cell, 10 runs (spin-polarised, cell with vacuum): from 33 s (14 atoms, 81 k-points, 6 steps) to 16 min (42 atoms, 25 k-points, 6 steps) on 16 vCPUs, summing to 53 min.", "r²SCAN single point, 13 runs (spin-polarised): from 36 s (14 atoms, 196 k-points, cell with vacuum) to 23 min (28 atoms, 84 k-points, cell with vacuum) on 16 vCPUs (Intel Xeon), summing to 92 min.", "r²SCAN relaxation in a fixed cell (28 atoms, 36 k-points, spin-polarised, cell with vacuum, 6 steps): 50 min on 16 vCPUs (Intel Xeon).", "Together these used 53 vCPU-hours.", "These runs were for 7 cuts of its faces together."]}}